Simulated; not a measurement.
{"formula": "Ag2GaSbS4", "space_group": "Pmn2_1", "property": "electric field gradients and quadrupole couplings", "method": {"name": "r²SCAN", "program": "dft", "known_error": "In our tests on 74 crystals, 83 quadrupole couplings of various elements lay typically 10% from the measured ones, and within 25% four times in five, though small ones can be far off."}, "notes": ["The gradients are for atoms at rest. Vzz is the tensor's principal value of largest size. A coupling is the size of eQVzz/h, for the isotope's tabulated quadrupole moment Q (Stone, IAEA, INDC(NDS)-0833, 2021). A site's number counts its element's sites in the structure's order.", "Spin–orbit coupling is left out, which can move the gradients at and beside Sb. In our tests it moved some heavy elements' by next to nothing, and Bi's in Bi₂Se₃ by over half.", "The remaining notes are on the crystal's structure and ground state.", "r²SCAN puts Cu's and Ag's filled d levels too high, so such a compound's gap is typically 0.6 to 1.1 eV too narrow, and can close."], "caution": "Some of these results are doubtful; see the notes after them.", "values": {"sites": {"Ag": {"Vzz_1e21_V_per_m2": 4.69, "asymmetry": 0.76}, "Ga": {"Vzz_1e21_V_per_m2": -4.13, "asymmetry": 0.68, "isotope": "69Ga", "quadrupole_coupling_size_MHz": 17.1, "highest_NQR_line_MHz": 9.18}, "Sb": {"Vzz_1e21_V_per_m2": -17.3, "asymmetry": 0.15, "Vzz_axis": "at 39° to its shortest bond (to S)", "isotope": "121Sb", "quadrupole_coupling_size_MHz": 227, "highest_NQR_line_MHz": 67.6}, "S1": {"Vzz_1e21_V_per_m2": 9.44, "asymmetry": 0.92, "isotope": "33S", "quadrupole_coupling_size_MHz": 15.8, "highest_NQR_line_MHz": 8.96}, "S2": {"Vzz_1e21_V_per_m2": 10.6, "asymmetry": 0.42, "isotope": "33S", "quadrupole_coupling_size_MHz": 17.8, "highest_NQR_line_MHz": 9.19}, "S3": {"Vzz_1e21_V_per_m2": 8.28, "asymmetry": 0.26, "isotope": "33S", "quadrupole_coupling_size_MHz": 13.9, "highest_NQR_line_MHz": 7.02}}}, "structure": {"cell": {"a": 9.024, "b": 6.586, "c": 6.236}, "sites": [["Ag", "4b", 0.2443, 0.1884, 0], ["Ga", "2a", 0, 0.3508, 0.4972], ["Sb", "2a", 0, 0.7246, 0.9722], ["S", "2a", 0, 0.3596, 0.8721], ["S", "2a", 0, 0.6798, 0.3718], ["S", "4b", 0.2118, 0.1937, 0.4049]], "relaxed_in": "r²SCAN", "starting_structure": "a calculated one from the Alexandria database"}, "ground_state": {"method": "r²SCAN", "program": "dft", "energy_above_hull_meV_per_atom": 62, "magnetic_order": "none"}, "notes_on_the_results": {"notes": ["By Löwdin's projections, Sb's p orbital along the axis of Vzz holds 0.90 electrons, and the two across it 0.74 each on average. These counts move charge from anions to cations, so they compare only between sites with like neighbours, and to about 0.03 electron. In our tests an imbalance of under 0.2 electron followed the gradient poorly.", "Where the asymmetry is near 1, Vzz's sign and axis say little."]}, "run_times": {"this_property": ["r²SCAN single point with electric field gradients (16 atoms, 96 k-points): 33 s on 4 vCPUs (AMD EPYC).", "r²SCAN single point (16 atoms, 96 k-points): 45 s on 4 vCPUs (AMD EPYC).", "Together these used 5.2 vCPU-minutes."]}}